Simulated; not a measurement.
{"formula": "C14H19NO5", "space_group": "P1", "property": "spin–orbit splittings at the band edges", "method": {"name": "r²SCAN with spin–orbit coupling", "program": "dft", "known_error": "In our tests on 11 semiconductors with no atom heavier than tellurium, r²SCAN's split-off energies were typically 5% under the measured ones (in Carrier and Wei, arXiv:cond-mat/0403409), while its gaps are usually too narrow, and its spin splittings have had only one test against measurement (Sakano et al., arXiv:1205.3005)."}, "notes": ["The bands, and so the gap, were made self-consistent with spin–orbit coupling, with no atom moved.", "Coordinates of k are in the reciprocal axes of the conventional cell.", "The remaining notes are on the crystal's structure and ground state.", "In a crystal of molecules, the gap in r²SCAN+rVV10 was typically 35 to 45% narrower than by G₀W₀ in our tests."], "structure": {"cell": {"a": 7.032, "b": 7.26, "c": 8.019, "alpha": 103.62, "beta": 116.98, "gamma": 97.4}, "sites": [["C", "1a", 0, 0, 0], ["C", "1a", 0.0095, 0.7463, 0.3825], ["C", "1a", 0.1147, 0.5617, 0.919], ["C", "1a", 0.127, 0.0521, 0.8998], ["C", "1a", 0.2127, 0.8416, 0.2082], ["C", "1a", 0.2327, 0.7936, 0.3912], ["C", "1a", 0.3286, 0.6169, 0.4066], ["C", "1a", 0.3947, 0.9739, 0.5731], ["C", "1a", 0.6775, 0.7446, 0.9495], ["C", "1a", 0.7144, 0.2547, 0.3996], ["C", "1a", 0.744, 0.3779, 0.5802], ["C", "1a", 0.8702, 0.784, 0.911], ["C", "1a", 0.9214, 0.2527, 0.4314], ["C", "1a", 0.968, 0.4434, 0.7105], ["H", "1a", 0.0117, 0.04, 0.747], ["H", "1a", 0.0352, 0.7197, 0.5189], ["H", "1a", 0.2171, 0.4832, 0.2817], ["H", "1a", 0.2317, 0.2032, 0.9774], ["H", "1a", 0.2322, 0.9543, 0.897], ["H", "1a", 0.3321, 0.1037, 0.57], ["H", "1a", 0.3528, 0.5893, 0.5421], ["H", "1a", 0.3728, 0.8565, 0.2136], ["H", "1a", 0.4216, 0.9449, 0.7084], ["H", "1a", 0.4868, 0.6427, 0.4094], ["H", "1a", 0.4685, 0.5351, 0.932], ["H", "1a", 0.5552, 1.0091, 0.5808], ["H", "1a", 0.5602, 0.1769, 0.264], ["H", "1a", 0.6161, 0.4076, 0.6127], ["H", "1a", 0.8038, 0.7264, 0.7511], ["H", "1a", 0.8929, 0.0958, 1.0022], ["H", "1a", 0.8948, 0.6131, 0.2587], ["H", "1a", 0.9836, 0.1808, 0.3405], ["H", "1a", 0.932, 0.867, 0.3696], ["O", "1a", 0.0771, 0.3644, 0.6194], ["O", "1a", 0.145, 0.0174, 0.2028], ["O", "1a", 0.3031, 0.5404, 1.0117], ["O", "1a", 0.5929, 0.5541, 0.9017], ["O", "1a", 0.6088, 0.8742, 1.0105], ["N", "1a", 0.0439, 0.6936, 1.0124]], "relaxed_in": "r²SCAN+rVV10", "starting_structure": "a measured one from the Crystallography Open Database"}, "values": {"r²SCAN_gap_without_the_coupling_eV": 3.75, "r²SCAN_gap_with_the_coupling_eV": 3.75, "valence_top_at": "zone-boundary point k = (0, 0.5, 0)", "conduction_bottom_at": "zone-boundary point k = (0, 0, 0.5)", "valence_spin_splitting_meV": 0, "valence_spin_splitting_coefficient_α_eV_Å": "under 0.05", "conduction_spin_splitting_meV": 0, "conduction_spin_splitting_coefficient_α_eV_Å": "under 0.05"}, "ground_state": {"method": "r²SCAN+rVV10", "program": "dft", "energy_above_hull_meV_per_atom": 184, "magnetic_order": "none"}, "notes_on_the_results": {"notes": ["Without the coupling, neither edge is a threefold level that lies clear of the other bands, so no split-off energy is given.", "Spins at the valence edge: the band's two branches lie within 1 meV of each other. Near the zone-boundary point k = (0, 0.5, 0) they have no splitting that is linear in k, or one with a coefficient under 0.05 eV Å.", "Spins at the conduction edge: the band's two branches lie within 1 meV of each other. Near the zone-boundary point k = (0, 0, 0.5) they have no splitting that is linear in k, or one with a coefficient under 0.05 eV Å.", "The remaining notes are on the crystal's structure and ground state.", "Its volume ends 8% smaller than in the measured structure from which it began. The calculation leaves out thermal and zero-point expansion."]}, "run_times": {"this_property": ["r²SCAN single point, 2 runs (39 atoms): 9 s (36 k-points) and 24 s (150 k-points) on 16 vCPUs (AMD EPYC).", "r²SCAN single point with band energies, 3 runs (39 atoms, 36 k-points): from 11 s (bands at 45 k-points) to 31 s (bands at 144 k-points) on 16 vCPUs (AMD EPYC), summing to 55 s.", "r²SCAN+SOC single point with band energies (39 atoms, 36 k-points, with a search for the band edges over many further k-points): 89 s on 16 vCPUs (AMD EPYC).", "Together these used 47 vCPU-minutes."]}}